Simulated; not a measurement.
{"formula": "C10H15N3O2", "space_group": "P2/c", "property": "orbital make-up of the electronic states", "method": {"name": "r²SCAN+rVV10, with Löwdin's projections of the states", "program": "our DFT code", "known_error": "In our tests on 61 crystals, our DFT code and VASP agreed within 0.05 eV on a centre and 1 point on a share nine times in ten, but another choice of orbitals often changes a share by 10 to 60% of itself, and typically moves a centre by 0.1 eV, or by 0.3 for an early metal's d and 0.7 for a metal's p."}, "notes": ["Our DFT code projects the states on free atoms' orbitals, made orthogonal by Löwdin's method, and our own script averages over energy, so counts and shares are approximate.", "A shell's centre is the mean energy of the middle 80% of its filled states, over all its element's atoms, and its marks are the means around their 10% and 90% points. Its count includes its share of the bonds, so a formally empty shell has one too.", "Energies are from the valence-band top, and states are counted down to −12 eV. A shell may have gaps between its marks, so its centre is a mean and needn't be a level. Weight in a distant band can pull a mark far out, and the centre too.", "The shares of the highest filled and the lowest empty state are means over any states that are degenerate with them. Those within 0.3 eV can differ, since a flatter band nearby can outweigh that state.", "The rest of the states lies in shells that aren't named, such as most elements' outer s, or in no orbital, as between the atoms."], "caution": "Some of these results are doubtful; see the notes after them.", "values": {"filled_shells": {"C 2p": {"electrons_per_atom": 2.8, "centre_eV": -5.64, "lower_mark_eV": -9.2, "upper_mark_eV": -2.4}, "H 1s": {"electrons_per_atom": 0.6, "centre_eV": -5.98, "lower_mark_eV": -10.2, "upper_mark_eV": -3.6}, "O 2p": {"electrons_per_atom": 4.4, "centre_eV": -4.3, "lower_mark_eV": -9.1, "upper_mark_eV": -2.0}, "N 2p": {"electrons_per_atom": 3.0, "centre_eV": -6.48, "lower_mark_eV": -10.1, "upper_mark_eV": -1.0}}, "shares_within_0.3_eV_of_the_valence_band_top_percent": {"C 2p": 58, "N 2p": 36, "H 1s": 4, "the rest": 1}, "shares_within_0.3_eV_of_the_conduction_band_bottom_percent": {"N 2p": 37, "O 2p": 34, "C 2p": 25, "H 1s": 2, "the rest": 3}, "shares_of_the_highest_filled_state_percent": {"C 2p": 56, "N 2p": 38, "H 1s": 4, "the rest": 1}, "shares_of_the_lowest_empty_state_percent": {"N 2p": 35, "O 2p": 33, "C 2p": 28, "H 1s": 1, "the rest": 3}}, "structure": {"cell": {"a": 4.988, "b": 9.024, "c": 11.368, "beta": 104.26}, "sites": [["C", "2e", 0, 0.0242, 0.25], ["C", "2e", 0, 0.714, 0.25], ["C", "4g", 0.1415, 0.05, 0.6775], ["C", "4g", 0.1439, 0.2057, 0.6736], ["C", "4g", 0.423, 0.1961, 0.5226], ["C", "4g", 0.4585, 0.3056, 0.052], ["H", "2e", 0, 0.1448, 0.25], ["H", "4g", 0.2508, -0.0113, 0.6223], ["H", "4g", 0.2673, 0.3861, 0.5976], ["H", "4g", 0.2784, 0.1209, 0.4628], ["H", "4g", 0.3132, 0.3812, -0.0062], ["H", "4g", 0.3454, 0.2484, 0.1092], ["H", "4g", 0.3775, 0.3699, 0.3884], ["H", "4g", 0.4123, 0.1274, 0.922], ["O", "4g", 0.1045, 0.4878, 0.1776], ["N", "2e", 0, 0.5588, 0.25], ["N", "4g", 0.2803, 0.2741, 0.6006]], "relaxed_in": "r²SCAN+rVV10", "starting_structure": "a measured one from the Crystallography Open Database"}, "ground_state": {"method": "r²SCAN+rVV10", "program": "our DFT code", "energy_above_hull_meV_per_atom": 248, "magnetic_order": "none"}, "notes_on_the_results": {"notes": ["What a shell has below the lowest energy that is counted, as in the 2s bands of N, O and F, is left out, so its count can be short. That limit may run through a band here, so the marks and centres of H 1s and N 2p may depend on it.", "The remaining notes are on the crystal's structure and ground state.", "Its volume ends 5% smaller than in the measured structure from which it began. The calculation leaves out thermal and zero-point expansion.", "In our tests on crystals of molecules, so narrow a gap in r²SCAN+rVV10 was typically 25 to 40% narrower than HSE06's, which may itself be too narrow."]}, "run_times": {"this_property": ["Our DFT code, r²SCAN+rVV10 single point with density of states (60 atoms, 45 k-points, 360-point k-mesh for the density of states): 78 s on 16 vCPUs (AMD EPYC)."]}}